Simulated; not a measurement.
{"formula": "ZnMnFe4O8", "space_group": "F-43m", "property": "electronic permittivity and Born charges", "method": {"name": "HSE06 perturbation theory, with the ions held, on the structure from r²SCAN+U (U = 1.7 eV on Mn and 2.5 eV on Fe), in its magnetic order", "program": "dft", "known_error": "In our tests of HSE06 on 15 magnetic insulators, beside four in which it gave no value or didn't finish, the electronic permittivity was typically 6% from the measured one, and no crystal's mean error was much over 10%, except in two compounds of Eu, whose values were 20 and 51% too high."}, "notes": ["The indices and the reflectance, at normal incidence, hold well below the gap and above the vibrations, and the polarisability is by Clausius and Mossotti's relation.", "Tensors have x along a and y in the plane of a and b, and a Born tensor is that of the atom at its site's listed position, with a row for each direction of the field. An element's sites are numbered in the structure's order.", "The structure's stability wasn't tested in HSE06.", "The remaining notes are on the crystal's structure and ground state.", "In our tests on oxides, the gap in r²SCAN with a U missed measured ones by 0.5 eV on average, and was about as often too wide as too narrow.", "r²SCAN+U can choose the wrong magnetic order, or give one to a crystal that really has none."], "caution": "Some of these results are doubtful; see the notes after them.", "values": {"electronic_permittivity": 5.04, "refractive_index": 2.24, "principal_refractive_indices": [2.245, 2.245, 2.245], "birefringence": 0.0, "reflectance_below_the_gap": 0.147, "electronic_polarisability_Å3_per_formula_unit": 21.0, "electronic_permittivity_tensor": [[5.04, 0, 0], [0, 5.04, 0], [0, 0, 5.04]], "born_charges_e": [{"site": "Zn", "mean": 2.44}, {"site": "Mn", "mean": 2.23}, {"site": "Fe", "mean": 3.49, "tensor": [[3.49, 0.69, 0.69], [0.69, 3.49, 0.69], [0.69, 0.69, 3.49]]}, {"site": "O1", "mean": -2.28, "tensor": [[-2.28, 0.03, 0.03], [0.03, -2.28, 0.03], [0.03, 0.03, -2.28]]}, {"site": "O2", "mean": -2.38}]}, "structure": {"cell": {"a": 8.492}, "sites": [["Zn", "4a", 0, 0, 0], ["Mn", "4c", 0.25, 0.25, 0.25], ["Fe", "16e", 0.6247, 0.6247, 0.6247], ["O", "16e", 0.3862, 0.3862, 0.3862], ["O", "16e", 0.8652, 0.8652, 0.8652]], "relaxed_in": "r²SCAN+U (U = 1.7 eV on Mn and 2.5 eV on Fe)", "starting_structure": "a calculated one from the Materials Project"}, "ground_state": {"method": "r²SCAN+U", "program": "dft", "energy_above_hull_meV_per_atom": 0, "magnetic_order": "ferrimagnetic"}, "notes_on_the_results": {"notes": ["Where the gap without exact exchange is narrow or closed, as it is here, HSE06's electronic permittivity can be far off."]}, "run_times": {"this_property": ["HSE06 single point (14 atoms, 4×4×4 k-mesh, spin-polarised): 41 s on 16 vCPUs (AMD EPYC).", "HSE06 DFPT permittivity and Born charges with their ground state, with its SCF unconverged (14 atoms, 4×4×4 k-mesh, spin-polarised): 34 s on 32 vCPUs (Intel Xeon).", "HSE06 DFPT permittivity and Born charges with their ground state (14 atoms, 4×4×4 k-mesh, 6×6×6 k-mesh for the field's response in a reduced basis, 2×2×2 k-mesh for the exact exchange in that response, spin-polarised): 5.0 min on 32 vCPUs (AMD EPYC).", "Together these used 3.2 vCPU-hours."]}}